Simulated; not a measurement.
{"property": "capture of carriers at a defect's level", "host": "silicon", "formula": "Si", "space_group": "Fd-3m", "defect": "Pt on a site of Si next to Sb on a site of Si", "symbol": "Pt_Si–Sb_Si", "level": "(0/-1)", "series": ["Capture at the levels of Pt_Si–Sb_Si in silicon", "Capture at the (0/-1) level of Pt_Si in silicon, alone and with a neighbouring defect", "Capture at the (0/-1) level of Sb_Si in silicon, alone and with a neighbouring defect"], "method": "Every value is calculated by DFT, and not measured, in our plane-wave PAW DFT code. Each is under its method's name: the screened hybrid HSE06; DD-r²SCAN, which is r²SCAN with a share of 1/ε∞ = 0.089 of unscreened exact exchange; the middle-range hybrid HISS; or plain r²SCAN, whose gap is too narrow. The cell has 216 sites, on r²SCAN's lattice, with a shifted 2×2×2 k-mesh and smooth cutoffs centred on 330 eV (HSE06 and HISS) and 570 eV (DD-r²SCAN and r²SCAN). Each charge's start came from a search of many sites, shapes and spins in r²SCAN and HSE06, on an earlier build. HSE06 relaxed those starts. To find two states that a downhill path joins, one charge's structure is then given the other charge and relaxed. Each method relaxed both states at those spins, and followed each along the line through the minima, with closed shells kept unpolarised. Lower electronic states were searched for at both minima's structures, and not at the other points. The points take a looser SCF tolerance than the default, which moved a test's energy by under 0.2 meV. Where the carrier leaves its orbital on the defect, the difference of the two curves is extended as a straight line. Levels have Kumagai and Oba's correction (Phys. Rev. B 89, 195205), and count from that method's own band edges. Cross-sections follow Alkauskas, Yan and Van de Walle (Phys. Rev. B 90, 075202), on each method's anharmonic curves. All take HSE06's electron–phonon coupling with the bands within 26 meV of the edge, uncorrected for the cell's charge, and a point charge's Sommerfeld factor at HSE06's harmonic mean mass. That analysis is by our own code. There is no spin–orbit coupling, dispersion term, vibrational entropy or narrowing of the gap by vibrations.", "lab_check": {"result": "This kind missed most of the marks that were set before it was compared with measurements. Only its levels passed. The figures are HSE06's, mostly for Si, Ge and GaN, and no gate oxide or silicon nitride was checked.", "levels": "Passed in HSE06 and DD-r²SCAN, and missed in the other two. 55 of 57 were found, and missed by 0.13 eV on average (10% of the gap), and by up to 0.67. DD-r²SCAN's missed by 0.13, HISS's by 0.18 and r²SCAN's by 0.28. Differences within a host missed by 0.14 eV, which is 90% of their mean size, though those over 0.2 eV had the right sign in 93% of pairs. The only three in oxides (Ga₂O₃ and ZnO) were all about 0.4 eV too shallow (34 to 71% of their depth). HSE06's gaps of GaN and AlN are 8% too narrow, and the other hybrids' 5 to 16% too wide. Oxides' gaps may be further off.", "relaxation_energies": "Missed. 20 were too large by 0.17 eV on average (53% of the measured mean), as an offset and not a factor, and the other hybrids' were larger still. In GaN about 0.07 eV of that comes from how the measured ones are defined. Changes within a host were good to 28%, and those over 0.1 eV had the right sign in 96% of pairs. Ten phonon energies were 37% too low, largely as they leave out the ions beyond the cell.", "light": "Missed. All 16 energies were too low, by 0.45 eV on average (17%; DD-r²SCAN's missed by 12% and HISS's by 11%) and by up to 1.3 in ZnO, though changes over 0.2 eV within a host all had the right sign. Ten widths in GaN were within 11% on average, but their order was unreliable.", "cross_sections": "Missed badly. 30 of 44 got a value. The 16 that release under three times their relaxation energy were off by a median factor of 10, and by up to 10⁵. The other 14 were off by a median factor of about 6,000, and by up to 10¹⁰ or more, nearly all too low, as were all 7 at attractive centres.", "barriers": "Missed. The cross-sections' own had a value for only 11, which missed by 0.02 eV on average, or as much as their size. Of the 16 classical barriers on the curves, 8 were under 0.1 eV, and the rest were 0.12 to 2.3 eV. So a high barrier or a small cross-section here doesn't show that the real capture is slow."}, "known_error": "A random sample, of 69 levels of 25 defects, was repeated in HSE06 in a cell about twice as large, at one k-point. In gaps over 2 eV the levels moved by 0.3% of the gap on average, the relaxation energies by 1.5% of their mean and the barriers by 5% of theirs. In narrower gaps those were 1.3%, 7% and 27%, the last mostly in a few cases. Cross-sections typically moved under twofold, but at worst by over 10⁵ (in Ge). By the later, fuller set of those repeats, about one in nine distances between the minima, and one in seven Huang–Rhys factors, moved by 10% or more. Searching 26 crossings in all coordinates changed their barriers by about 20% of their mean, and lowered 5 by over 0.1 eV. In a small cell, VASP's HSE06 repeated 172 sums of the two relaxation energies to 0.3% of their mean in the wider gaps, and to 0.5% in the narrower. In one more it ended in another electronic state, and was 55% higher. A barrier that rests on an extended curve is rough. Searching 61 defects again, with three times the random moves, found a lower state at 7 of their 183 stable charges (4%).", "definitions": "Q is the mass-weighted distance along the straight line from the higher charge's minimum (x = 0) to the lower's (x = 1). A charge's relaxation energy is its energy at the other's structure above its own minimum. Its phonon energy is from the cell's curvature along Q about that minimum, and its Huang–Rhys factor counts the phonons in its relaxation. A barrier on the curves is the least classical energy at which the two states meet, with the carrier at its band's edge. Tunnelling or a crossing off the line can make a real activation energy far lower, and a repulsive centre's field adds to it. Marcus's is (released − λ)²/4λ, for the mean relaxation energy λ, where the two are within twofold. A capture is inverted if it releases more than the final charge's relaxation energy. Light's energies are vertical ones, between the level and that band's edge. They're given where they lie in the gap and both charges keep the carrier on the defect, and don't show that it glows. A width is at half height, for a Gaussian. It takes one vibration along the line for all those in the cell, and so is narrower than they would give wherever soft and stiff ones both take part. A cross-section is for direct capture by many phonons alone, into one final structure, and is the coefficient over √(3kT/m), with the density-of-states mass. It leaves out capture through excited or hydrogen-like states, other vibrations, Auger capture and light, so a real one can be far larger. The carrier is taken to be in its band, though many oxides trap holes by themselves. A host's atom between the sites, with an empty site beside it, has sometimes just swung aside by about 1 Å, with its bonds whole. A small v is a vacancy.", "notes_with_values_in_HSE06_unless_they_name_another_method": ["Some of these results are doubtful; see the notes after them."], "band_gap_eV": {"HSE06": 1.14, "DD-r²SCAN": 1.15, "HISS": 1.42, "r²SCAN": 0.77}, "level_above_valence_band_eV": {"HSE06": 0.92, "DD-r²SCAN": 0.93, "HISS": 1.12, "r²SCAN": 0.73}, "distance_between_the_minima_u½Å": {"HSE06": 4.13, "DD-r²SCAN": 4.9, "HISS": 5.0, "r²SCAN": 4.8}, "longest_move_of_an_atom_Å": {"HSE06": 0.21, "DD-r²SCAN": 0.29, "HISS": 0.3, "r²SCAN": 0.28}, "states": [{"charge": 0, "net_spin_μB": 1, "structure_in_HSE06": "One Pt lies on a 4-fold site of Si, with 3 Si at 2.30 to 2.33 Å and 1 Sb at 2.55 Å. One Sb lies on a 4-fold site of Si, with 3 Si at 2.52 to 2.53 Å and 1 Pt at 2.55 Å. Those two atoms are 2.55 Å apart.", "relaxation_energy_eV": {"HSE06": 0.2, "DD-r²SCAN": 0.19, "HISS": 0.22, "r²SCAN": 0.15}, "phonon_energy_meV": {"HSE06": 9, "DD-r²SCAN": 13, "HISS": 14, "r²SCAN": 13}, "Huang_Rhys_factor": {"HSE06": 23.0, "DD-r²SCAN": 14.0, "HISS": 16.0, "r²SCAN": 11.0}}, {"charge": -1, "net_spin_μB": 0, "structure_in_HSE06": "One Pt lies on a 4-fold site of Si, with 3 Si at 2.29 to 2.30 Å and 1 Sb at 2.55 Å. One Sb lies on a 4-fold site of Si, with 3 Si at 2.51 to 2.54 Å and 1 Pt at 2.55 Å. Those two atoms are 2.55 Å apart.", "relaxation_energy_eV": {"HSE06": 0.19, "DD-r²SCAN": 0.16, "HISS": 0.19, "r²SCAN": 0.14}, "phonon_energy_meV": {"HSE06": 12, "DD-r²SCAN": 15, "HISS": 16, "r²SCAN": 14}, "Huang_Rhys_factor": {"HSE06": 15.0, "DD-r²SCAN": 11.0, "HISS": 12.0, "r²SCAN": 9.6}}], "electron_capture": {"reaction": "Pt_Si–Sb_Si(0) + e⁻ → Pt_Si–Sb_Si(-1)", "centre": "neutral", "energy_released_eV": {"HSE06": 0.22, "DD-r²SCAN": 0.22, "HISS": 0.3, "r²SCAN": 0.04}, "barrier_rests_on_an_extended_curve_in": "DD-r²SCAN and HISS", "barrier_on_the_curves_eV": {"HSE06": 0.02, "DD-r²SCAN": 0.02, "HISS": 0.01, "r²SCAN": 0.04}, "Marcus's_barrier_eV": {"HSE06": 0.0, "DD-r²SCAN": 0.0, "HISS": 0.01, "r²SCAN": 0.02}, "emitted_light_eV": {"DD-r²SCAN": 0.06, "HISS": 0.11}, "absorbed_light_that_frees_the_carrier_eV": {"HSE06": 0.43, "DD-r²SCAN": 0.41, "HISS": 0.52, "r²SCAN": 0.19}, "direct_multiphonon_cross_section_at_300_K_cm²": {"HSE06": 3.6e-15, "DD-r²SCAN": 7.5e-16, "r²SCAN": 2.1e-15}, "its_range_among_the_hybrids_in_decades": 0.7, "in_HSE06": {"coupling_eV_per_u½Å": 0.012, "coupling_taken_at": "Pt_Si–Sb_Si(0)", "Sommerfeld_factor_at_300_K": 1.0, "coefficient_at_300_K_cm³_per_s": 7.5e-08, "cross_section_cm²": {"150 K": 2.8e-15, "450 K": 4.2e-15}, "its_activation_energy_near_300_K_eV": 0.01}}, "hole_capture": {"reaction": "Pt_Si–Sb_Si(-1) + h⁺ → Pt_Si–Sb_Si(0)", "centre": "attractive", "energy_released_eV": {"HSE06": 0.92, "DD-r²SCAN": 0.93, "HISS": 1.12, "r²SCAN": 0.73}, "barrier_rests_on_an_extended_curve_in": "HSE06, DD-r²SCAN, HISS and r²SCAN", "barrier_on_the_curves_eV": {"HSE06": 0.93, "DD-r²SCAN": 1.19, "HISS": 1.5, "r²SCAN": "0.9 to over 2.5, by where the extension begins"}, "Marcus's_barrier_eV": {"HSE06": 0.66, "DD-r²SCAN": 0.81, "HISS": 1.02, "r²SCAN": 0.62}, "emitted_light_eV": {"HSE06": 0.71, "DD-r²SCAN": 0.74, "HISS": 0.9, "r²SCAN": 0.59}, "its_width_at_0_K_eV": {"HSE06": 0.11, "DD-r²SCAN": 0.11, "HISS": 0.12}, "absorbed_light_that_frees_the_carrier_eV": {"HSE06": 1.11, "DD-r²SCAN": 1.09, "HISS": 1.31}, "doubts_on_the_cross_section": "In HSE06 the capture releases over three times its relaxation energy, where one vibration gives far too little, and other routes usually take over. An attractive centre often captures much faster through its hydrogen-like states.", "direct_multiphonon_cross_section_at_300_K_cm²": {"HSE06": "under 1e-24", "DD-r²SCAN": "under 1e-24", "HISS": "under 1e-24"}, "in_HSE06": {"coupling_eV_per_u½Å": 0.0057, "coupling_taken_at": "Pt_Si–Sb_Si(0)", "Sommerfeld_factor_at_300_K": 6.9}}, "agreement_between_methods": {"the_level_lies": {"in the gap's upper half": "HSE06, DD-r²SCAN, HISS and r²SCAN"}, "the_lower_barrier_on_the_curves_is": {"the electron's": "HSE06, DD-r²SCAN and HISS"}, "the_electron's_capture_is": {"inverted": "HSE06, DD-r²SCAN and HISS", "not inverted": "r²SCAN"}, "the_hole's_capture_is": {"inverted": "HSE06, DD-r²SCAN, HISS and r²SCAN"}, "range_of_λ_among_the_hybrids_as_percent_of_its_mean": 15}, "atoms_in_HSE06": {"orbital_that_takes_the_carrier": "By Löwdin's projections at x = 0.5 and one k-point, which can make like atoms differ, it has 26% on Si3 (mostly p), 15% on Si1 (mostly p) and 15% on Pt1 (mostly d), and 11% on the half of the atoms that is furthest from the defect.", "bonds_and_near_distances_that_change_most_Å_from_0_to_-1": ["Si9–Si1 2.363 → 2.300", "Si7–Si3 2.361 → 2.301", "Si11–Si9 2.366 → 2.325", "Si8–Si3 2.361 → 2.398", "Si7–Si10 2.362 → 2.325", "Si3–Pt1 2.333 → 2.297"], "columns": "atom | place at x = 0, in Å from the defect's middle | move to x = 1, in Å | moments at x = 0 and 1, in μB", "nearest_atoms": ["Pt1 | -0.74 0.73 0.74 | -0.01 0.05 0.17 | 0.24 0.00", "Sb1 | 0.74 -0.73 -0.74 | -0.04 0.07 0.13 | 0.03 0.00", "Si1 | 0.49 2.20 2.03 | 0.17 0.07 -0.07 | 0.05 0.00", "Si2 | -2.03 2.20 -0.49 | -0.04 -0.10 0.07 | 0.05 0.00", "Si3 | -2.11 -0.56 2.11 | -0.12 -0.06 -0.15 | 0.17 0.00", "Si4 | -0.79 -2.15 -2.17 | 0.02 0.05 0.06 | 0.00 0.00", "Si5 | 2.17 -2.15 0.79 | 0.01 0.00 -0.01 | 0.00 0.00", "Si6 | 2.15 0.82 -2.15 | -0.02 -0.01 0.04 | 0.03 0.00", "Si7 | -3.42 -1.96 0.73 | -0.11 -0.10 -0.02 | 0.03 0.00", "Si8 | -0.73 -1.96 3.42 | -0.03 0.04 -0.08 | 0.03 0.00", "Si9 | 1.98 3.48 0.71 | 0.12 0.09 0.00 | 0.04 0.00", "Si10 | -4.79 -3.33 2.07 | -0.06 -0.06 0.00 | 0.03 0.00", "Si11 | 3.36 4.83 2.06 | 0.07 0.06 0.01 | 0.02 0.00"]}, "curves_in_HSE06": {"columns": "x | Q in u½Å | the cell's energy in eV above its own minimum, of Pt_Si–Sb_Si(0) | of Pt_Si–Sb_Si(-1). Brackets mark a point that the curve leaves out, as one charge's electrons are changing their state there or before it, and a dash one that wasn't obtained.", "points": ["-2.59 | -10.70 | 2.562 | –", "-1.93 | -7.99 | 1.387 | (1.589)", "-1.35 | -5.56 | 0.612 | (0.824)", "-1.02 | -4.21 | 0.315 | 0.534", "0.00 | 0.00 | 0.000 | 0.188", "0.25 | 1.03 | 0.008 | 0.131", "0.50 | 2.06 | 0.038 | 0.067", "0.75 | 3.10 | 0.102 | 0.018", "1.00 | 4.13 | 0.204 | 0.000", "1.70 | 7.01 | (0.323) | 0.175", "2.27 | 9.37 | – | 0.624", "2.85 | 11.78 | – | 1.413", "3.46 | 14.30 | – | 2.599"]}, "host_crystal": {"primitive_cell_Å": ["0.0000 2.7221 -2.7221", "-2.7221 -2.7221 0.0000", "0.0000 2.7221 2.7221"], "supercell_matrix": [[-3, -6, -3], [-3, 0, 3], [-3, 0, -3]], "nearest_image_Å": 16.3, "means_over_directions_in_HSE06": {"optical_permittivity": 11.22, "static_permittivity": 11.2}, "masses_of_one_band_and_valley_in_HSE06": {"electron": {"density_of_states": 0.32, "harmonic_mean": 0.26}, "hole": {"density_of_states": 0.57, "harmonic_mean": 0.22}}}, "notes_on_the_results": {"notes_with_values_in_HSE06_unless_they_name_another_method": ["In the search for starts Pt_Si–Sb_Si(-1) had another spin within 0.1 eV, so its spin is undecided.", "In DD-r²SCAN, HISS and r²SCAN the carrier changes its orbital on the defect between the minima. The curves keep to one orbital, so barriers beyond that change are less sure.", "In r²SCAN the range of the hole's barrier includes an extension from a point at which two orbitals seem to mix, which tends to be too high."]}, "run_times": ["HSE06 relaxation and search for lower electronic states in our DFT code, 3 runs (216 atoms): 43 to 48 s each on one H100.", "HSE06 in our DFT code: both charges' relaxations, the points of both curves, and the searches for lower electronic states (216 atoms): 423 s on one H100.", "HSE06 relaxation of the perfect supercell, and band edges in the primitive cell, in our DFT code (216 atoms): 14 s on one H100.", "HSE06 electron–phonon couplings with the band edges in our DFT code (216 atoms): 270 s on one H100.", "DD-r²SCAN in our DFT code: both charges' relaxations, the points of both curves, and the searches for lower electronic states (216 atoms): 1,402 s on one H100.", "DD-r²SCAN relaxation of the perfect supercell, and band edges in the primitive cell, in our DFT code (216 atoms): 26 s on one H200.", "HISS in our DFT code: both charges' relaxations, the points of both curves, and the searches for lower electronic states (216 atoms): 491 s on one H100.", "HISS relaxation of the perfect supercell, and band edges in the primitive cell, in our DFT code (216 atoms): 37 s on one H200.", "r²SCAN in our DFT code: both charges' relaxations, the points of both curves, and the searches for lower electronic states (216 atoms): 7,131 s on 32 vCPUs (AMD EPYC 9755).", "r²SCAN relaxation of the perfect supercell, and band edges in the primitive cell, in our DFT code (216 atoms): 57 s on 32 vCPUs (AMD EPYC)."]}